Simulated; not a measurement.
{"formula": "Rb2TlTaO4", "space_group": "I-4", "property": "effective masses", "method": {"name": "r²SCAN without spin–orbit coupling or phonons, as the bare bands' conductivity masses, averaged over each edge's carriers at 300 K", "program": "The DFT code and BoltzTraP2 26.3.1"}, "notes": ["A carrier's mass is the harmonic mean over directions.", "The distance to the next band is the least at one k-point, among the states within 0.1 eV of the edge.", "Spin–orbit coupling on its heavy atoms can change the masses markedly.", "Coordinates of k are in the reciprocal axes of the conventional cell.", "The remaining notes are on the crystal's structure and ground state.", "In a wide-gap oxide of Ti, V, Nb, Ta, Mo or W, the gap in r²SCAN is typically 0 to 15% below the measured edge of absorption, by our tests.", "With spin–orbit coupling a gap in r²SCAN is usually too narrow, so it needn't be nearer the real one than the gap without."], "caution": "Some of these results are doubtful; see the notes after them.", "structure": {"cell": {"a": 6.815, "c": 7.648}, "sites": [["Rb", "2a", 0, 0, 0], ["Rb", "2c", 0, 0.5, 0.25], ["Tl", "2b", 0, 0, 0.5], ["Ta", "2d", 0, 0.5, 0.75], ["O", "8g", 0.1521, 0.3364, 0.6106]], "relaxed_in": "r²SCAN", "starting_structure": "a calculated one from the Alexandria database"}, "values": {"electron_mass_mₑ": 0.96, "electron_masses_by_direction_mₑ": {"in the ab plane": 1.5, "along c": 0.55}, "electron_density_of_states_mass_mₑ": 1.7, "effective_density_of_conduction_states_at_300_K_per_cm3": 5.4e+19, "conduction_bottom_at": "near k = (0, 0, 0.54)", "distance_to_the_next_conduction_band_eV": 2.08, "hole_mass_mₑ": 7.2, "hole_masses_by_direction_mₑ": {"in the ab plane": 5.5, "along c": 18}, "hole_density_of_states_mass_mₑ": 15, "effective_density_of_valence_states_at_300_K_per_cm3": 1.4e+21, "valence_top_at": "zone-boundary point k = (0.5, 0.5, 0.5)", "distance_to_the_next_valence_band_eV": 0.82}, "ground_state": {"method": "r²SCAN", "program": "dft", "energy_above_hull_meV_per_atom": 71, "magnetic_order": "none"}, "notes_on_the_results": {"on_the_method": {"known_error": "We have no test on bands as narrow as its holes', whose masses depend strongly on the functional, and whose real carriers often hop as small polarons."}}, "run_times": {"this_property": ["r²SCAN single point with band energies (8 atoms, 4×4×4 k-mesh, bands at 46 k-points): 14 s on 4 vCPUs (Intel Xeon).", "r²SCAN single point with band energies, 4 runs (8 atoms, 4×4×4 k-mesh): from 10 s (bands at 259 k-points) to 13 s (bands at 286 k-points) on 16 vCPUs (Intel Xeon), summing to 44 s.", "BoltzTraP2, band interpolation and Boltzmann transport (8 atoms, 2 bands, 551 irreducible k-points): 4 s on 4 vCPUs (AMD EPYC).", "Together these used 13 vCPU-minutes."]}}